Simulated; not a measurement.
{"formula": "CuI", "space_group": "F-43m", "property": "the gap and the moments in a hybrid functional", "method": {"name": "a hybrid functional, starting from the crystal as relaxed in r²SCAN+rVV10", "program": "dft", "settings": {"hybrid": "r2SCANh"}, "run_in": "r²SCANh", "as_run": ["The DFT code calculated the crystal as relaxed in r²SCAN+rVV10, with no atom moved, in r²SCANh, which has 10% exact exchange at every range, with the rest of exchange and correlation from r²SCAN."], "in_general": "Bands and any moments are made self-consistent in the hybrid from the ground state's magnetic order, with atoms held and without spin–orbit coupling. The less a crystal screens, the more exact exchange it needs. In our tests against 125 nonmagnetic solids' measured gaps, HSE06 was mostly nearer where PBE0 gave under 5 eV, which averaged 0.5 too wide. PBE0 was nearer above. Beyond 6.5 eV both fell short. The DFT code gives the levels and the moments, and our own scripts find the band edges among them.", "caveats": ["Spin–orbit coupling, which is left out, may narrow this gap. In our tests on 207 iodides, pooled over methods from PBE and r²SCAN to hybrids and G₀W₀, it took 0.2 eV off the gap in the median, and up to 0.5."]}, "notes": ["The DFT code calculated the crystal as relaxed in r²SCAN+rVV10, with no atom moved, in r²SCANh, which has 10% exact exchange at every range, with the rest of exchange and correlation from r²SCAN."], "structure": {"cell": {"a": 5.981}, "sites": [["Cu", "4a", 0, 0, 0], ["I", "4c", 0.25, 0.25, 0.25]], "relaxed_in": "r²SCAN+rVV10", "starting_structure": "a measured one from the Crystallography Open Database"}, "values": {"band_gap_by_r²SCANh_in_eV": 2.53}, "notes_on_the_results": {"notes": ["Band gap (r²SCANh): 2.53 eV, direct, at Γ. Spin–orbit coupling, which is left out, may narrow this gap. In our tests on 207 iodides, pooled over methods from PBE and r²SCAN to hybrids and G₀W₀, it took 0.2 eV off the gap in the median, and up to 0.5. r²SCAN+rVV10's own gap is 1.67 eV, and direct."]}, "run_times": {"this_calculation": ["r²SCANh single point with band energies (2 atoms, 6×6×6 k-mesh, bands at 1 k-point): 5 s on 16 vCPUs (Intel Xeon)."]}}